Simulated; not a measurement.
{"formula": "Sr2Mg4Zn3Ga", "space_group": "P-4m2", "property": "electric field gradients and quadrupole couplings", "method": {"name": "r²SCAN", "program": "dft", "known_error": "In our tests on 74 crystals, 83 quadrupole couplings of various elements lay typically 10% from the measured ones, and within 25% four times in five, though small ones can be far off."}, "notes": ["The gradients are for atoms at rest. Vzz is the tensor's principal value of largest size. A coupling is the size of eQVzz/h, for the isotope's tabulated quadrupole moment Q (Stone, IAEA, INDC(NDS)-0833, 2021). A site's number counts its element's sites in the structure's order."], "values": {"sites": {"Sr": {"Vzz_1e21_V_per_m2": 0.96, "asymmetry": 0.65, "isotope": "87Sr", "quadrupole_coupling_size_MHz": 7.12, "highest_NQR_line_MHz": 1.14}, "Mg1": {"Vzz_1e21_V_per_m2": 0.29, "asymmetry": 0.0, "isotope": "25Mg", "quadrupole_coupling_size_MHz": 1.41, "highest_NQR_line_MHz": 0.422}, "Mg2": {"Vzz_1e21_V_per_m2": 0.5, "asymmetry": 0.0, "isotope": "25Mg", "quadrupole_coupling_size_MHz": 2.4, "highest_NQR_line_MHz": 0.719}, "Mg3": {"Vzz_1e21_V_per_m2": -0.36, "asymmetry": 0.09, "isotope": "25Mg", "quadrupole_coupling_size_MHz": 1.72, "highest_NQR_line_MHz": 0.514}, "Zn1": {"Vzz_1e21_V_per_m2": -1.56, "asymmetry": 0.0, "isotope": "67Zn", "quadrupole_coupling_size_MHz": 4.59, "highest_NQR_line_MHz": 1.38}, "Zn2": {"Vzz_1e21_V_per_m2": 0.29, "asymmetry": 0.74, "isotope": "67Zn", "quadrupole_coupling_size_MHz": 0.859, "highest_NQR_line_MHz": 0.237}, "Ga": {"Vzz_1e21_V_per_m2": -5.07, "asymmetry": 0.0, "Vzz_axis": "along c", "isotope": "69Ga", "quadrupole_coupling_size_MHz": 21.0, "highest_NQR_line_MHz": 10.5}}}, "structure": {"cell": {"a": 4.658, "c": 11.246}, "sites": [["Sr", "2g", 0, 0.5, 0.2598], ["Mg", "1a", 0, 0, 0], ["Mg", "1b", 0.5, 0.5, 0], ["Mg", "2g", 0, 0.5, 0.6256], ["Zn", "1c", 0.5, 0.5, 0.5], ["Zn", "2g", 0, 0.5, 0.8655], ["Ga", "1d", 0, 0, 0.5]], "relaxed_in": "r²SCAN", "starting_structure": "a calculated one from the Alexandria database"}, "ground_state": {"method": "r²SCAN", "program": "dft", "energy_above_hull_meV_per_atom": 80, "magnetic_order": "none"}, "notes_on_the_results": {"notes": ["By Löwdin's projections, Ga's p orbital along the axis of Vzz holds 1.16 electrons, and the two across it 1.07 each on average. These counts move charge from anions to cations, so they compare only between sites with like neighbours, and to about 0.03 electron. In our tests an imbalance of under 0.2 electron followed the gradient poorly.", "At Sr, Mg1, Mg2, Mg3, Zn1 and Zn2, a coarser mesh of k-points may change the gradient by up to a quarter, or by 0.04 × 10²¹ V/m² where it is small."]}, "run_times": {"this_property": ["r²SCAN single point with electric field gradients, 2 runs (10 atoms): 15 s (768 k-points) and 25 s (1,620 k-points) on 16 vCPUs (AMD EPYC).", "r²SCAN single point (10 atoms, 384 k-points): 42 s on 4 vCPUs (AMD EPYC).", "Together these used 13 vCPU-minutes."]}}